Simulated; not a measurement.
{"material": "Ti₂In₅ on N-terminated diamond(001)", "family": "contacts to diamond", "design": {"semiconductor": "diamond", "face": "(001)", "contact": "Ti2In5", "termination": "N"}, "name": "Ti₂In₅ on N-terminated diamond(001)", "semiconductor": "diamond", "semiconductor_face": "(001)", "contact": "Ti2In5", "contact_structure": "relaxed from COD 7222709", "contact_space_group": "P4/mbm", "spin": "none, so any magnetic order is left out", "terminating_element": "N", "segregated_element": null, "method": "Periodic cells of alternating semiconductor and contact, each with two interfaces and its own orientation of the contact, which takes the strain. The learned potential PET-MAD chose each cell's endings and arrangement. Our DFT code then relaxed all but the semiconductor's middle in r²SCAN (PAW, 480 eV). A barrier joins r²SCAN's Fermi level to the bulk's HSE06 band edges through the electrostatic potential in that middle, with spin–orbit coupling in the valence edge. It and the interface energy are means of the cell's two interfaces. The interface energy is against the bulk semiconductor and the strained contact, whose strain energy is the learned potential's, at the chemical potentials given, which are in the middle of any range that is left free, and against the pure element for any added atoms. That with no reservoir has each cell at the potentials that favour it least, of those that the two crystals allow. A relaxation has settled once its forces are under 0.12 eV/Å and the next step promises under 0.03 eV, or once they are under 0.35 eV/Å and two steps have gained under 0.03 eV.", "check_against_measurements": {"summary": "This method failed its comparison with measurements on such contacts. Against published hole barriers of 38 contacts on bare or terminated diamond, it was 0.62 eV off (root mean square), and 0.31 eV too high on average. The difference between two contacts or terminations was 0.66 eV off, which ties with the 0.67 eV of predicting none. Compounds and interface energies are unchecked. That comparison came before terminated faces were made to keep their order, and a rerun of most of those cases was no better. The calculated gap is 5.30 eV, against a measured 5.47 (as quoted by Baumann and Nemanich, Journal of Applied Physics 83, 2072, 1998). So these values are this method's, and aren't known to be a real contact's.", "properties": {}}, "notes": ["with one cell, the barrier is that of the arrangement found, and another search could give a different one", "every interface is clean and at 0 K; the search lets the outer 3 to 4 Å of each crystal mix, which for a reactive metal can take up most or all of the contact, as that may be only 11 Å thick", "the search is short and can miss the lowest arrangement, and the barriers have no image lowering or band bending", "the k-mesh is shifted to leave out the zone's centre, so states at a band's very edge aren't sampled; a negative barrier means that the Fermi level lies in the band, and its size is rough", "VASP supplied the band edges' small steps from the k-mesh to the true extrema, and the spin–orbit shift", "each face has one terminating atom for each of its outer atoms, and the search favoured arrangements that keep that layer on it under the contact"], "electron_barrier_eV": 3.58, "hole_barrier_eV": 1.71, "hse06_band_gap_eV": 5.3, "interface_energy_J_per_m2": 2.35, "interface_energy_with_no_reservoir_J_per_m2": 2.5, "values_are": "means over the cells", "cells_without_a_result": 0, "barrier_standard_error_eV": 0.17, "barrier_standard_error_is": "from the 0.17 eV by which such a contact's cells usually scatter", "chemical_potentials_against_the_elements_eV": {"C": 0.0, "Ti": -0.43, "In": -0.17}, "cells": [{"contact_face": "(100)", "contact_strains_percent": [2.0, -6.7], "area_angstrom2": 57.1, "formula": "C198In34N18Ti16", "electron_barrier_eV": 3.58, "hole_barrier_eV": 1.71, "interface_energy_J_per_m2": 2.35, "rough_electron_barriers_at_the_semiconductors_upper_and_lower_faces_from_the_field_in_its_middle_eV": [3.51, 3.66], "k_mesh": [6, 4, 1], "largest_force_eV_per_angstrom": 0.251, "relaxation_settled": true, "thickest_mixed_layer_angstrom": 0.0, "contact_atoms": 50, "contact_atoms_over_3.6_angstrom_from_the_semiconductors": 38, "structure_from_the_learned_potential": {"lattice_angstrom": [[2.518, 5.035, 0.0], [-10.071, 2.518, 0.0], [2.144, -0.256, 40.987]], "species": ["In", "In", "In", "In", "Ti", "In", "In", "In", "In", "Ti", "Ti", "Ti", "N", "N", "N", "N", "N", "N", "N", "N", "N", "C", "C", "C", "C", "C", "C", "C", "C", "C", "C", "C", "C", "C", "C", "C", "C", "C", "C", "C", "C", "C", "C", "C", "C", "C", "C", "C", "C", "C", "C", "C", "C", "C", "C", "C", "C", "C", "C", "C", "C", "C", "C", "C", "C", "C", "C", "C", "C", "C", "C", "C", "C", "C", "C", "C", "C", "C", "C", "C", "C", "C", "C", "C", "C", "C", "C", "C", "C", "C", "C", "C", "C", "C", "C", "C", "C", "C", "C", "C", "C", "C", "C", "C", "C", "C", "C", "C", "C", "C", "C", "C", "C", "C", "C", "C", "C", "C", "C", "C", "C", "C", "C", "C", "C", "C", "C", "C", "C", "C", "C", "C", "C", "C", "C", "C", "C", "C", "C", "C", "C", "C", "C", "C", "C", "C", "C", "C", "C", "C", "C", "C", "C", "C", "C", "C", "C", "C", "C", "C", "C", "C", "C", "C", "C", "C", "C", "C", "C", "C", "C", "C", "C", "C", "C", "C", "C", "C", "C", "C", "C", "C", "C", "C", "C", "C", "C", "C", "C", "C", "C", "C", "C", "C", "C", "C", "C", "C", "C", "C", "C", "C", "C", "C", "C", "C", "C", "C", "C", "C", "C", "C", "C", "C", "C", "C", "C", "C", "C", "N", "N", "N", "N", "N", "N", "N", "N", "N", "Ti", "Ti", "Ti", "Ti", "In", "In", "In", "In", "In", "In", "In", "In", "In", "In", "Ti", "Ti", "In", "In", "In", "In", "Ti", "Ti", "In", "In", "In", "In", "In", "In", "Ti", "Ti", "In", "In", "In", "In", "Ti", "Ti", "In", "In"], "cartesian_positions_angstrom": [[-8.645, 4.863, -15.915], [-7.517, 7.433, -15.476], [-3.017, 1.18, -15.144], [-1.201, 3.398, -14.467], [-6.167, 5.098, -14.292], [-5.807, 2.239, -14.176], [-8.743, 5.084, -12.868], [-3.614, 4.921, -12.689], [-6.442, 7.134, -12.427], [-3.546, 2.104, -12.115], [-6.269, 3.945, -11.702], [-0.886, 3.984, -11.546], [-2.614, 0.727, -11.198], [-4.966, 2.56, -10.644], [-7.524, 2.542, -10.641], [2.423, 4.949, -10.631], [-5.006, 5.032, -10.6], [-7.562, 4.979, -10.598], [-2.467, 2.81, -10.589], [-2.445, 5.086, -10.555], [-0.025, 2.43, -10.568], [-2.495, 1.457, -9.946], [-0.022, 1.16, -9.847], [-5.016, 6.306, -9.818], [-7.572, 6.26, -9.816], [-5.026, 1.296, -9.799], [-7.583, 3.751, -9.751], [-4.994, 3.802, -9.746], [-0.014, 3.571, -9.724], [-2.541, 3.893, -9.708], [-1.274, 1.248, -8.956], [-3.759, 1.313, -8.93], [-6.295, 6.277, -8.907], [1.242, 3.742, -8.907], [-3.773, 6.324, -8.888], [-8.838, 3.74, -8.892], [-6.29, 3.777, -8.859], [-3.779, 3.815, -8.831], [-1.263, 3.776, -8.842], [1.232, 5.021, -8.047], [-8.819, 2.497, -8.011], [-1.227, 5.053, -8.02], [-3.768, 2.531, -7.991], [-1.282, 2.498, -8.0], [1.248, 2.491, -7.999], [-6.292, 5.042, -7.994], [-3.781, 5.069, -7.986], [-6.296, 2.528, -7.992], [-7.57, 7.542, -7.135], [0.005, 5.045, -7.125], [-2.509, 5.055, -7.12], [-2.52, 2.515, -7.103], [-7.561, 5.03, -7.114], [-0.014, 2.505, -7.117], [-7.559, 2.516, -7.108], [-5.036, 2.524, -7.104], [-5.035, 5.05, -7.098], [-0.006, 1.249, -6.232], [0.0, 3.776, -6.232], [-7.564, 6.29, -6.23], [-7.554, 3.776, -6.223], [-2.51, 6.299, -6.223], [-2.511, 3.785, -6.226], [-2.513, 1.258, -6.218], [-5.032, 3.785, -6.215], [-5.044, 6.303, -6.214], [-3.777, 1.266, -5.333], [-8.815, 3.775, -5.337], [-6.303, 6.298, -5.336], [-3.773, 3.781, -5.331], [-6.296, 3.779, -5.332], [-1.256, 3.781, -5.338], [-3.775, 6.297, -5.338], [-1.256, 1.255, -5.334], [1.256, 3.777, -5.337], [-6.298, 5.04, -4.448], [1.256, 5.034, -4.448], [-3.776, 5.041, -4.446], [-1.254, 5.042, -4.45], [-6.295, 2.518, -4.449], [-1.258, 2.518, -4.452], [-8.813, 2.517, -4.448], [-8.813, 5.036, -4.45], [-3.772, 2.52, -4.443], [-7.553, 2.518, -3.561], [-7.553, 5.036, -3.561], [-5.036, 2.518, -3.561], [-5.036, 5.036, -3.561], [-2.518, 2.518, -3.561], [-2.518, 5.036, -3.561], [0.0, 0.0, -3.561], [0.0, 2.518, -3.561], [0.0, 5.036, -3.561], [-7.553, 3.777, -2.67], [-7.553, 6.294, -2.67], [-5.036, 3.777, -2.67], [-5.036, 6.294, -2.67], [-2.518, 3.777, -2.67], [-5.036, 1.259, -2.67], [0.0, 1.259, -2.67], [0.0, 3.777, -2.67], [-2.518, 1.259, -2.67], [-3.777, 6.294, -1.78], [-6.294, 3.777, -1.78], [-3.777, 1.259, -1.78], [-3.777, 3.777, -1.78], [-1.259, 1.259, -1.78], [-1.259, 3.777, -1.78], [-6.294, 6.294, -1.78], [-8.812, 3.777, -1.78], [1.259, 3.777, -1.78], [-6.294, 2.518, -0.89], [-6.294, 5.036, -0.89], [-3.777, 2.518, -0.89], [-3.777, 5.036, -0.89], [-1.259, 2.518, -0.89], [-1.259, 5.036, -0.89], [-8.812, 2.518, -0.89], [1.259, 2.518, -0.89], [1.259, 5.036, -0.89], [-2.518, 5.036, 0.0], [-5.036, 2.518, 0.0], [0.0, 5.036, 0.0], [-2.518, 2.518, 0.0], [0.0, 0.0, 0.0], [0.0, 2.518, 0.0], [-5.036, 5.036, 0.0], [-7.553, 2.518, 0.0], [-7.553, 5.036, 0.0], [-2.518, 6.294, 0.89], [-5.036, 3.777, 0.89], [-2.518, 1.259, 0.89], [-2.518, 3.777, 0.89], [0.0, 1.259, 0.89], [0.0, 3.777, 0.89], [-5.036, 6.294, 0.89], [-7.553, 3.777, 0.89], [-7.553, 6.294, 0.89], [-1.259, 3.777, 1.78], [-3.777, 1.259, 1.78], [1.259, 3.777, 1.78], [-1.259, 1.259, 1.78], [-6.294, 6.294, 1.78], [-8.812, 3.777, 1.78], [-3.777, 3.777, 1.78], [-3.777, 6.294, 1.78], [-6.294, 3.777, 1.78], [-1.259, 5.036, 2.67], [-3.777, 2.518, 2.67], [1.259, 5.036, 2.67], [-1.259, 2.518, 2.67], [-8.812, 2.518, 2.67], [1.259, 2.518, 2.67], [-3.777, 5.036, 2.67], [-6.294, 2.518, 2.67], [-6.294, 5.036, 2.67], [0.0, 2.518, 3.561], [0.0, 5.036, 3.561], [-7.553, 5.036, 3.561], [0.0, 0.0, 3.561], [-5.036, 5.036, 3.561], [-7.553, 2.518, 3.561], [-2.518, 2.518, 3.561], [-2.518, 5.036, 3.561], [-5.036, 2.518, 3.561], [-7.561, 6.295, 4.447], [-5.04, 6.299, 4.448], [-7.554, 3.776, 4.447], [-2.517, 3.777, 4.448], [-0.002, 1.259, 4.448], [-5.032, 3.776, 4.45], [-5.035, 1.257, 4.45], [-0.004, 3.775, 4.45], [-2.521, 1.256, 4.449], [-8.812, 3.782, 5.33], [-6.287, 3.784, 5.338], [1.247, 3.777, 5.341], [-6.301, 6.302, 5.328], [-3.779, 1.258, 5.341], [-1.268, 3.768, 5.345], [-3.772, 6.307, 5.342], [-3.77, 3.781, 5.342], [-1.267, 1.265, 5.34], [-8.813, 5.032, 6.216], [-6.291, 5.054, 6.208], [-8.81, 2.522, 6.214], [-3.764, 5.05, 6.227], [1.25, 5.039, 6.232], [-3.781, 2.515, 6.237], [-6.283, 2.531, 6.242], [-1.267, 2.505, 6.244], [-1.272, 5.032, 6.231], [-5.032, 5.082, 7.091], [-7.548, 5.047, 7.091], [0.003, 2.499, 7.107], [-7.553, 2.538, 7.11], [0.006, -0.008, 7.11], [-2.514, 5.042, 7.134], [-2.553, 2.5, 7.143], [-0.021, 5.021, 7.124], [-5.004, 2.548, 7.15], [-0.001, 3.741, 7.965], [-7.565, 3.804, 7.969], [-5.028, 3.864, 7.986], [-7.526, 6.287, 7.988], [-2.549, 3.756, 8.011], [-0.008, 1.234, 7.994], [-5.026, 6.337, 8.006], [-2.496, 6.302, 8.051], [-2.537, 1.227, 8.06], [1.287, 3.743, 8.845], [-6.326, 3.846, 8.849], [-1.289, 3.639, 8.858], [-3.778, 3.999, 8.88], [-8.804, 3.781, 8.877], [-3.763, 6.401, 8.909], [-1.278, 1.231, 8.915], [-6.263, 6.293, 8.93], [-3.768, 1.066, 9.058], [-6.234, 2.637, 9.662], [-8.802, 5.006, 9.69], [-1.243, 4.762, 9.715], [-1.306, 2.436, 9.734], [1.267, 4.978, 9.721], [-3.707, 5.193, 9.737], [-6.247, 5.024, 9.736], [-8.804, 2.531, 9.736], [-3.936, 1.81, 10.294], [-4.716, 3.565, 10.637], [0.061, 3.595, 10.804], [0.016, 0.522, 11.152], [-2.31, 5.474, 11.28], [-7.386, 5.271, 11.833], [-7.242, 2.211, 11.935], [-0.771, 2.604, 13.234], [0.107, 5.349, 13.179], [-3.752, 3.362, 13.434], [-2.689, 5.922, 14.336], [-6.356, 4.371, 14.5], [-8.116, 2.084, 14.92], [-0.293, 1.09, 15.72], [0.728, 3.734, 15.632], [-4.403, 5.039, 16.636], [-5.701, 2.524, 16.713], [-2.768, 2.55, 16.896], [-1.534, 5.079, 17.195], [-8.384, 2.482, 18.008], [-7.191, 5.026, 17.609], [0.023, 2.539, 18.261], [1.276, 5.042, 18.239], [-4.828, 3.637, 19.298], [-3.562, 6.144, 19.389], [-2.248, 2.181, 19.956], [-0.91, 4.663, 20.102], [0.351, 0.69, 20.767], [1.665, 3.184, 20.683], [-3.207, 4.33, 21.743], [-4.469, 1.806, 21.78], [-6.156, 4.316, 22.046], [-4.837, 6.811, 22.401], [-1.703, 1.72, 22.941], [-0.398, 4.205, 23.072], [-8.883, 4.226, 23.522], [-7.629, 6.782, 23.438], [-4.013, 3.257, 24.27], [-2.649, 5.708, 24.414]]}, "structure_relaxed_in_r2scan": {"lattice_angstrom": [[2.518, 5.035, 0.0], [-10.071, 2.518, 0.0], [2.034, -0.438, 40.957]], "species": ["In", "In", "In", "In", "Ti", "In", "In", "In", "In", "Ti", "Ti", "Ti", "N", "N", "N", "N", "N", "N", "N", "N", "N", "C", "C", "C", "C", "C", "C", "C", "C", "C", "C", "C", "C", "C", "C", "C", "C", "C", "C", "C", "C", "C", "C", "C", "C", "C", "C", "C", "C", "C", "C", "C", "C", "C", "C", "C", "C", "C", "C", "C", "C", "C", "C", "C", "C", "C", "C", "C", "C", "C", "C", "C", "C", "C", "C", "C", "C", "C", "C", "C", "C", "C", "C", "C", "C", "C", "C", "C", "C", "C", "C", "C", "C", "C", "C", "C", "C", "C", "C", "C", "C", "C", "C", "C", "C", "C", "C", "C", "C", "C", "C", "C", "C", "C", "C", "C", "C", "C", "C", "C", "C", "C", "C", "C", "C", "C", "C", "C", "C", "C", "C", "C", "C", "C", "C", "C", "C", "C", "C", "C", "C", "C", "C", "C", "C", "C", "C", "C", "C", "C", "C", "C", "C", "C", "C", "C", "C", "C", "C", "C", "C", "C", "C", "C", "C", "C", "C", "C", "C", "C", "C", "C", "C", "C", "C", "C", "C", "C", "C", "C", "C", "C", "C", "C", "C", "C", "C", "C", "C", "C", "C", "C", "C", "C", "C", "C", "C", "C", "C", "C", "C", "C", "C", "C", "C", "C", "C", "C", "C", "C", "C", "C", "C", "C", "C", "C", "C", "C", "C", "N", "N", "N", "N", "N", "N", "N", "N", "N", "Ti", "Ti", "Ti", "Ti", "In", "In", "In", "In", "In", "In", "In", "In", "In", "In", "Ti", "Ti", "In", "In", "In", "In", "Ti", "Ti", "In", "In", "In", "In", "In", "In", "Ti", "Ti", "In", "In", "In", "In", "Ti", "Ti", "In", "In"], "cartesian_positions_angstrom": [[-8.583, 5.089, -15.949], [-7.486, 7.683, -15.443], [-2.978, 1.498, -15.207], [-1.103, 3.672, -14.493], [-6.138, 5.189, -14.298], [-5.825, 2.272, -14.191], [-8.744, 5.076, -12.947], [-3.678, 4.993, -12.602], [-6.475, 7.184, -12.427], [-3.55, 2.112, -12.163], [-6.307, 3.911, -11.706], [-0.845, 3.958, -11.531], [-2.663, 0.738, -11.206], [-4.968, 2.569, -10.664], [-7.513, 2.546, -10.644], [2.433, 4.958, -10.636], [-5.016, 5.018, -10.604], [-7.552, 4.973, -10.601], [-2.467, 2.798, -10.618], [-2.443, 5.079, -10.583], [0.003, 2.455, -10.584], [-2.503, 1.453, -9.96], [-0.01, 1.174, -9.851], [-5.025, 6.301, -9.819], [-7.571, 6.27, -9.815], [-5.019, 1.298, -9.816], [-7.582, 3.756, -9.752], [-4.989, 3.798, -9.747], [-0.004, 3.597, -9.734], [-2.539, 3.895, -9.728], [-1.274, 1.247, -8.973], [-3.752, 1.316, -8.946], [-6.295, 6.288, -8.912], [1.245, 3.744, -8.91], [-3.767, 6.314, -8.911], [-8.832, 3.744, -8.892], [-6.288, 3.768, -8.867], [-3.772, 3.814, -8.846], [-1.255, 3.776, -8.858], [1.237, 5.027, -8.051], [-8.816, 2.504, -8.011], [-1.229, 5.059, -8.032], [-3.764, 2.534, -8.001], [-1.277, 2.502, -8.016], [1.253, 2.497, -8.007], [-6.288, 5.037, -8.007], [-3.774, 5.064, -7.995], [-6.291, 2.519, -8.001], [-7.566, 7.548, -7.139], [0.003, 5.043, -7.13], [-2.504, 5.054, -7.125], [-2.513, 2.51, -7.111], [-7.556, 5.028, -7.121], [-0.009, 2.505, -7.125], [-7.553, 2.513, -7.112], [-5.03, 2.517, -7.113], [-5.033, 5.05, -7.108], [-0.003, 1.251, -6.238], [-0.002, 3.774, -6.24], [-7.564, 6.292, -6.239], [-7.554, 3.775, -6.229], [-2.509, 6.298, -6.225], [-2.511, 3.782, -6.234], [-2.514, 1.257, -6.227], [-5.03, 3.781, -6.229], [-5.042, 6.298, -6.221], [-3.772, 1.257, -5.336], [-8.815, 3.772, -5.341], [-6.304, 6.294, -5.339], [-3.772, 3.782, -5.34], [-6.293, 3.773, -5.341], [-1.256, 3.778, -5.344], [-3.775, 6.297, -5.34], [-1.256, 1.257, -5.341], [1.255, 3.776, -5.344], [-6.296, 5.032, -4.452], [1.257, 5.036, -4.452], [-3.776, 5.04, -4.45], [-1.258, 5.034, -4.45], [-6.293, 2.517, -4.449], [-1.258, 2.517, -4.452], [-8.814, 2.516, -4.45], [-8.814, 5.035, -4.453], [-3.774, 2.519, -4.451], [-7.553, 2.518, -3.561], [-7.553, 5.036, -3.561], [-5.036, 2.518, -3.561], [-5.036, 5.036, -3.561], [-2.518, 2.518, -3.561], [-2.518, 5.036, -3.561], [0.0, 0.0, -3.561], [0.0, 2.518, -3.561], [0.0, 5.036, -3.561], [-7.553, 3.777, -2.67], [-7.553, 6.294, -2.67], [-5.036, 3.777, -2.67], [-5.036, 6.294, -2.67], [-2.518, 3.777, -2.67], [-5.036, 1.259, -2.67], [0.0, 1.259, -2.67], [0.0, 3.777, -2.67], [-2.518, 1.259, -2.67], [-3.777, 6.294, -1.78], [-6.294, 3.777, -1.78], [-3.777, 1.259, -1.78], [-3.777, 3.777, -1.78], [-1.259, 1.259, -1.78], [-1.259, 3.777, -1.78], [-6.294, 6.294, -1.78], [-8.812, 3.777, -1.78], [1.259, 3.777, -1.78], [-6.294, 2.518, -0.89], [-6.294, 5.036, -0.89], [-3.777, 2.518, -0.89], [-3.777, 5.036, -0.89], [-1.259, 2.518, -0.89], [-1.259, 5.036, -0.89], [-8.812, 2.518, -0.89], [1.259, 2.518, -0.89], [1.259, 5.036, -0.89], [-2.518, 5.036, 0.0], [-5.036, 2.518, 0.0], [0.0, 5.036, 0.0], [-2.518, 2.518, 0.0], [0.0, 0.0, 0.0], [0.0, 2.518, 0.0], [-5.036, 5.036, 0.0], [-7.553, 2.518, 0.0], [-7.553, 5.036, 0.0], [-2.518, 6.294, 0.89], [-5.036, 3.777, 0.89], [-2.518, 1.259, 0.89], [-2.518, 3.777, 0.89], [0.0, 1.259, 0.89], [0.0, 3.777, 0.89], [-5.036, 6.294, 0.89], [-7.553, 3.777, 0.89], [-7.553, 6.294, 0.89], [-1.259, 3.777, 1.78], [-3.777, 1.259, 1.78], [1.259, 3.777, 1.78], [-1.259, 1.259, 1.78], [-6.294, 6.294, 1.78], [-8.812, 3.777, 1.78], [-3.777, 3.777, 1.78], [-3.777, 6.294, 1.78], [-6.294, 3.777, 1.78], [-1.259, 5.036, 2.67], [-3.777, 2.518, 2.67], [1.259, 5.036, 2.67], [-1.259, 2.518, 2.67], [-8.812, 2.518, 2.67], [1.259, 2.518, 2.67], [-3.777, 5.036, 2.67], [-6.294, 2.518, 2.67], [-6.294, 5.036, 2.67], [0.0, 2.518, 3.561], [0.0, 5.036, 3.561], [-7.553, 5.036, 3.561], [0.0, 0.0, 3.561], [-5.036, 5.036, 3.561], [-7.553, 2.518, 3.561], [-2.518, 2.518, 3.561], [-2.518, 5.036, 3.561], [-5.036, 2.518, 3.561], [-7.557, 6.297, 4.446], [-5.036, 6.298, 4.449], [-7.549, 3.775, 4.449], [-2.518, 3.776, 4.454], [-0.001, 1.258, 4.45], [-5.03, 3.777, 4.452], [-5.033, 1.26, 4.451], [-0.003, 3.775, 4.452], [-2.519, 1.257, 4.451], [-8.808, 3.777, 5.333], [-6.284, 3.782, 5.341], [1.253, 3.777, 5.339], [-6.297, 6.299, 5.33], [-3.777, 1.258, 5.344], [-1.265, 3.768, 5.348], [-3.769, 6.303, 5.341], [-3.772, 3.776, 5.347], [-1.264, 1.257, 5.344], [-8.812, 5.032, 6.215], [-6.286, 5.051, 6.215], [-8.807, 2.519, 6.219], [-3.764, 5.05, 6.226], [1.253, 5.033, 6.234], [-3.78, 2.511, 6.242], [-6.284, 2.525, 6.242], [-1.269, 2.503, 6.245], [-1.267, 5.034, 6.233], [-5.026, 5.073, 7.1], [-7.548, 5.038, 7.097], [0.004, 2.495, 7.108], [-7.551, 2.531, 7.118], [0.007, -0.013, 7.113], [-2.511, 5.038, 7.138], [-2.55, 2.492, 7.148], [-0.016, 5.021, 7.128], [-5.009, 2.535, 7.154], [-0.002, 3.738, 7.974], [-7.562, 3.796, 7.979], [-5.029, 3.854, 7.988], [-7.526, 6.28, 7.994], [-2.551, 3.75, 8.017], [-0.005, 1.231, 8.0], [-5.021, 6.328, 8.022], [-2.494, 6.295, 8.064], [-2.533, 1.224, 8.068], [1.297, 3.733, 8.852], [-6.325, 3.838, 8.856], [-1.294, 3.64, 8.864], [-3.772, 3.976, 8.888], [-8.806, 3.773, 8.885], [-3.758, 6.384, 8.936], [-1.272, 1.225, 8.916], [-6.261, 6.289, 8.932], [-3.768, 1.076, 9.062], [-6.226, 2.638, 9.693], [-8.794, 5.008, 9.716], [-1.236, 4.775, 9.724], [-1.294, 2.438, 9.746], [1.268, 4.963, 9.736], [-3.7, 5.159, 9.762], [-6.243, 5.024, 9.744], [-8.805, 2.525, 9.733], [-3.927, 1.815, 10.288], [-4.69, 3.558, 10.63], [0.033, 3.648, 10.785], [0.034, 0.568, 11.133], [-2.234, 5.491, 11.357], [-7.342, 5.344, 11.809], [-7.201, 2.18, 11.943], [-0.635, 2.588, 13.24], [0.16, 5.371, 13.176], [-3.643, 3.224, 13.345], [-2.73, 5.857, 14.375], [-6.25, 4.215, 14.439], [-8.154, 1.995, 15.004], [-0.334, 1.004, 15.7], [0.437, 3.772, 15.694], [-4.484, 4.984, 16.682], [-5.765, 2.477, 16.697], [-2.792, 2.492, 16.876], [-1.664, 5.071, 17.313], [-8.455, 2.415, 18.038], [-7.278, 4.969, 17.536], [-0.022, 2.454, 18.276], [1.23, 4.954, 18.254], [-4.888, 3.59, 19.267], [-3.642, 6.106, 19.401], [-2.343, 2.142, 19.927], [-0.97, 4.61, 20.136], [0.223, 0.668, 20.798], [1.577, 3.136, 20.71], [-3.306, 4.307, 21.759], [-4.584, 1.78, 21.782], [-6.217, 4.305, 22.056], [-4.933, 6.814, 22.451], [-1.814, 1.744, 22.883], [-0.487, 4.213, 23.084], [-8.971, 4.255, 23.534], [-7.728, 6.808, 23.445], [-4.121, 3.191, 24.26], [-2.757, 5.675, 24.4]]}}], "notes_on_the_results": {"notes": ["the search could add or remove atoms at the chemical potentials given, as if from a reservoir, and the interface energy includes what that gained; had the two crystals been their only source, with pure elements left over, the same cells would give 2.50 J/m², or less if those elements reacted in turn"]}, "run_times": ["structure search with the learned potential PET-MAD (266 atoms): 2,153 s on 16 vCPUs (AMD EPYC).", "r²SCAN relaxation in our DFT code (266 atoms): 711 s on 16 vCPUs (AMD EPYC).", "r²SCAN single point in our DFT code (266 atoms): 3,071 s on 16 vCPUs (AMD EPYC)."]}